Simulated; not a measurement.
{"formula": "MgZn3O4", "space_group": "Cm", "property": "point defect", "of": {"defect": "interstitial Zn"}, "method": {"name": "r²SCAN supercell at one k-point, searched from several starting structures in PBEsol, relaxed in VASP, given its energies by single points in our DFT code, corrected for its size, and set against HSE06's band edges", "program": "VASP 6.6.1 for the supercells' structures, with our DFT code for their energies, our DFT code for the band edges and the permittivity, and pydefect 0.10.1 for the correction", "known_error": "This sort of defect wasn't checked systematically, but donors' levels deeper than 0.1 eV were 0.4 eV from measured ones on average, and anion vacancies' 0.6 eV; formation energies were 0.5 eV off for Schottky and Frenkel pairs, nearly all in halides, and a like calculation of neutral oxygen vacancies was 0.8 eV off. All those tests but the oxygen vacancies' had VASP's energies for the supercells, and not our DFT code's. The cells weren't relaxed again in our DFT code, which would usually change the energies only slightly."}, "notes": ["Charges from +2 to 0 were calculated, in a supercell of 72 atoms whose images lie 9.8 Å apart. There, at one mean-value k-point, away from Γ, VASP relaxed six defect structures with PBEsol, and then, with r²SCAN, the best at each charge that the defect held. A relaxation stops, often at its first step in the second functional, once it is predicted to gain under 4 meV more in the first or 8 meV in the second, and that gain is counted. One that runs out of steps may have up to 50 meV left. The size correction (after Kumagai and Oba) uses a static permittivity of 7.6 to 8.6 by axis.", "Only its likeliest places were calculated, so a lower one may have been missed. Only the nearest neighbours are listed, so longer bonds may be left out. HSE06 often makes so wide a gap too narrow, by a few tenths of an eV or, in the widest, by over 2 eV, so levels may lie further from one edge or both than is given, and one just inside the true gap may be missed. The edges' error also passes into the formation energies of charged states, and of those with a shallow or localised carrier.", "The remaining notes are on the crystal's structure and ground state.", "The gap of an oxide of Zn, Cd, In or tetravalent Sn in r²SCAN is often half the real one."], "caution": "Some of these results are doubtful; see the notes after them.", "structure": {"cell": {"a": 11.784, "b": 3.25, "c": 5.609, "beta": 118.43}, "sites": [["Mg", "2a", 0, 0, 0], ["Zn", "2a", 0.2474, 0, 0.9094], ["Zn", "2a", 0.4985, 0, 0.495], ["Zn", "2a", 0.7481, 0, 0.4147], ["O", "2a", 0.0565, 0, 0.7219], ["O", "2a", 0.3064, 0, 0.3042], ["O", "2a", 0.5571, 0, 0.2204], ["O", "2a", 0.8096, 0, 0.8084]], "relaxed_in": "r²SCAN", "starting_structure": "a calculated one from the Materials Project"}, "values": {"host_band_gap_eV": 3.08, "stable_charges": [2, 1, 0], "further_charges_may_be_stable": true, "transition_levels": [{"charges": "+2/+1", "above_valence_band_eV": 2.85, "below_conduction_band_eV": 0.22, "kind": "shallow donor"}, {"charges": "+1/0", "above_valence_band_eV": 3.02, "below_conduction_band_eV": 0.05, "kind": "shallow donor"}], "formation_energy_with_fermi_level_at_valence_band_top_eV": {"+2": -2.02, "+1": 0.83, "0": 3.85}, "formation_energy_with_fermi_level_in_mid_gap_eV": 1.05, "growth_for_these_energies": {"favours_the_defect": "most", "chemical_potentials_from_elements_at_0_K_eV": {"Zn": 0.0}, "in_equilibrium_with": ["the phases into which the crystal would decompose, in its place", "elemental Zn"]}, "opposite_growth": {"chemical_potentials_from_elements_at_0_K_eV": {"Zn": -2.17}, "in_equilibrium_with": ["the phases into which the crystal would decompose, in its place", "O₂ gas at 1000 K and 1 bar", "solid MgO from the Materials Project"], "adds_to_formation_energy_eV": 2.17}}, "ground_state": {"method": "r²SCAN", "program": "our DFT code", "energy_above_hull_meV_per_atom": 25, "magnetic_order": "none"}, "notes_on_the_results": {"notes": ["Aligned by the mean electrostatic potential, HSE06's valence-band top lies 0.92 eV below r²SCAN's, and its conduction-band bottom 0.34 eV above r²SCAN's, whose gap is 1.81 eV with the supercell's settings. Unless it is said below, a deep level stays put while those edges move, so its depth changes by that edge's shift.", "The formation energies and levels are from single points in our DFT code with r²SCAN, at the same k-point, on the structures that VASP relaxed: the perfect cell's and the defect's at a charge of +2. The elements' energies are our DFT code's too, as the chemical potentials are. The structures, the spins, the orbitals that decide which states count and the band masses are VASP's. So are r²SCAN's own gap and band edges above.", "The level (+2/+1) is shallow: no deeper state of its electron was found by a search that began in PBEsol, and a hydrogen-like model with a calculated band mass of 0.25 free-electron masses binds it by roughly 0.22 eV. The level (+1/0) is shallow: no deeper state of its electron was found by a search that began in PBEsol, and a hydrogen-like model with a calculated band mass of 0.25 free-electron masses binds it by roughly 0.054 eV.", "At a charge of +2, it has 6 O at 2.06 to 2.28 Å and 3 Zn at 2.38 to 2.41 Å.", "These energies put the crystal 25 meV per atom above its competing phases of other formulas, which is within the functional's error, so it is taken as level with them, which narrows the chemical potentials' range or fixes them.", "No run was made at a negative charge, since the search stops where PBEsol shows no level of the defect's own for more electrons, so such a state isn't ruled out.", "O₂ is taken as no richer than at 1000 K and 1 bar, and all else is at 0 K. With the Fermi level less than 1.01 eV above the valence-band top its energy is below zero, so it would form until it had pushed the Fermi level back."]}, "run_times": {"this_property": ["Our DFT code, r²SCAN single point, 3 runs: from 5 s (8 atoms, 96 k-points) to 27 s (72 atoms, 1 k-point) on 4 vCPUs, summing to 54 s.", "Our DFT code, HSE06 single point with band energies (8 atoms, 108 k-points, bands at 1 k-point): 26 s on 16 vCPUs (AMD EPYC).", "Our DFT code, r²SCAN single point with band energies (8 atoms, 225 k-points, bands at 4 k-points): 7 s on 4 vCPUs (Intel Xeon 6975P-C).", "Our DFT code, r²SCAN DFPT Γ-point phonons, permittivity and Born charges with their ground state (8 atoms, 160 k-points, further k-points of its own for the field's response): 1.8 min on 4 vCPUs (AMD EPYC 9R45).", "pydefect, finite-size charge corrections, 5 runs: 2 to 3 s each on 4 vCPUs, summing to 11 s.", "Its runs, timed or not, include those on the perfect crystal, and any on an element, but not those behind its hull of competing phases."]}}